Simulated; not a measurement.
{"property": "XPS core-level shifts at a defect", "host": "β-Ga₂O₃", "formula": "Ga2O3", "space_group": "C2/m", "defect": "Zr on a site of Ga next to an interstitial O", "symbol": "Zr_Ga–O_i(+1)", "charge": 1, "series": ["Core-level shifts of Zr in β-Ga₂O₃", "Core-level shifts of the host's atoms around a guest on a site of Ga next to an interstitial O in β-Ga₂O₃"], "method": "Every value is calculated by DFT, and not measured, in the plane-wave PAW program VASP 6.6.1. The cell has 170 sites, on a lattice from r²SCAN in our DFT code, with one mean-value k-point, a cutoff of 410 eV, a finer grid for the density than usual and the PAW files Ga_d_GW, O and Zr_sv. The start is the lowest state of this charge in an earlier search of many sites, shapes and spins, in r²SCAN and HSE06. Its relaxation is in the meta-GGA r²SCAN, as a closed shell. That state's bonds, charges and core levels are used to choose at most three atoms, within 5.5 Å of the defect. On that structure, r²SCAN, the screened hybrid HSE06 and the GGA PBEsol give each one's binding energy as the difference of two total energies (ΔSCF), without and with a whole core hole. Its electron leaves the cell, the valence electrons relax, and the atoms and the other core electrons are held. The hole has no spin, and there is no spin–orbit coupling. Such an energy holds a constant of the PAW file, so only its shift is given, from a reference in the same supercell. Our own code aligns each cell with the perfect one by its far atoms' core levels, and takes out the potential of a charged defect's images, as Kumagai and Oba's point charges (Phys. Rev. B 89, 195205) in the crystal's calculated static permittivity. Bader charges are from critic2, with the smooth valence density summed in the whole density's basins, so they can differ from all-electron ones. The warm-ups start from neutral atoms' density, which in a charged cell draws a harmless warning from VASP's mixer (BRMIX).", "definitions": "A positive shift is to a higher binding energy. It's that between two peaks of one sample, with one Fermi level, in the limit of few defects. A defect that moves the Fermi level also moves all the peaks together, which isn't counted. A charged defect's own potential is counted, with no screening by free carriers or by a nearby defect of the other sign. The initial-state part is from the Kohn–Sham core level in the ground state, and the screening part is the rest, which is negative where the electrons screen the hole better than at the reference. The final state is the one that an SCF with a closed shell reached, and there are no satellites, widths or intensities. Few atoms lie beside a dilute defect, so a shift doesn't show that its peak could be seen. A small v is a vacancy.", "lab_check": "This method missed its lab check, whose mark was a mean miss of 25%. On 36 shifts of a host's atom with one or two known bonds changed, r²SCAN's mean miss was 0.63 eV, or 56% of the measured shifts' mean size (59% in HSE06 and 52% in PBEsol). Of the 34 that were measured at 0.3 eV or more, it gave 33 the right sign and 1 almost no shift, but it gave the smaller shift of Si–H in silicon the wrong sign. All are lines of O, C, Si, Ge or As, so no metal's line was checked, and none was measured at a lone defect in a bulk crystal. They are of the same bond at a surface, at an interface or in a film, where its strain, screening and charge differ. Our shift was too large in 13 of the 14 where our defect was charged (mostly O–H), and too small in 15 of the 22 where it was neutral. On 6 shifts between two forms of a guest, mostly in heavily doped or implanted samples, r²SCAN's mean miss was 2.55 eV (89%), with every sign right. Most of that miss is from two shifts in SiO₂ between forms of opposite charge, which it made about 2.5 times too large.", "known_error": "In our tests in r²SCAN, a cell about twice as large moved 35 shifts at 16 charged defects by a mean 0.02 eV (1.5% of their mean size) and at most 0.08, and 12 shifts at 6 neutral ones by a mean 0.04 eV (6%) and at most 0.15, at a deep defect in silicon. A cutoff of 600 eV with harder PAW files for the light elements moved 20 shifts by a mean 0.01 eV (0.7%). Like atoms' core levels in the perfect cells differ by up to 0.04 eV, and mostly by under 0.01, so a shift of under 0.1 eV means little. Searching 61 defects again, with three times the random moves, found a lower state at 7 of their 183 stable charges (4%).", "lines": [{"line": "Zr 3d", "atom": "Zr2", "which": "the defect's own Zr", "neighbours_in_r²SCAN": "7 O at 2.04 to 2.21 Å", "Bader_charge_in_r²SCAN_e": 2.66, "against": "the line of Zr_Ga(+1) in the same crystal", "shift_eV": {"r²SCAN": -0.07, "HSE06": -0.04, "PBEsol": -0.1}, "agreement_between_methods": "The three methods agree that it's within 0.1 eV of zero. They span 0.06 eV.", "parts_in_r²SCAN_eV": {"initial_state": -0.01, "screening": -0.06}, "alignment_and_images_included_in_r²SCAN_eV": 0.04, "reference_sites_in_r²SCAN": [{"neighbours": "6 O at 2.02 to 2.18 Å", "Bader_charge_e": 2.68}]}, {"line": "O 1s", "atom": "O1", "which": "part of the defect itself, on no site of O's own or sharing one", "neighbours_in_r²SCAN": "1 O at 1.53 Å, 1 Ga at 2.05 Å and 1 Zr at 2.12 Å", "Bader_charge_in_r²SCAN_e": -0.66, "against": "the mean line of O's sites in the perfect crystal", "note": "With the hole the far atoms feel only part of the charge that they do of a hole in the perfect crystal (71% in PBEsol). So some charge may have fallen towards that hole, or another final state may lie close by, and this shift is less sure.", "shift_eV": {"r²SCAN": 1.88, "HSE06": 2.21, "PBEsol": 1.72}, "agreement_between_methods": "The three methods agree on the sign. They span 0.49 eV, or 25% of their mean size.", "parts_in_r²SCAN_eV": {"initial_state": 2.28, "screening": -0.4}, "alignment_and_images_included_in_r²SCAN_eV": 0.42, "reference_sites_in_r²SCAN": [{"share": 0.33, "neighbours": "4 Ga at 1.87 to 2.08 Å", "Bader_charge_e": -1.31, "shift_from_the_mean_eV": 0.1}, {"share": 0.33, "neighbours": "3 Ga at 1.84 to 1.94 Å", "Bader_charge_e": -1.3, "shift_from_the_mean_eV": 0.12}, {"share": 0.33, "neighbours": "3 Ga at 1.84 to 1.94 Å", "Bader_charge_e": -1.3, "shift_from_the_mean_eV": -0.22}]}, {"line": "Ga 2p", "atom": "Ga6", "which": "the Ga whose bonds the defect changes most, or one of several such, which is on or near a site of its own, 2.1 Å from the nearest part of the defect", "neighbours_in_r²SCAN": "5 O at 1.82 to 2.05 Å", "Bader_charge_in_r²SCAN_e": 1.96, "against": "the line of Ga on the same kind of site in the perfect crystal", "shift_eV": {"r²SCAN": 0.78, "HSE06": 0.82, "PBEsol": 0.71}, "shift_from_the_mean_line_of_all_its_sites_eV": {"r²SCAN": 0.83, "HSE06": 0.86, "PBEsol": 0.78}, "agreement_between_methods": "The three methods agree on the sign. They span 0.11 eV, or 14% of their mean size.", "parts_in_r²SCAN_eV": {"initial_state": 0.75, "screening": 0.03}, "alignment_and_images_included_in_r²SCAN_eV": 0.41, "reference_sites_in_r²SCAN": [{"is_this_atom's": true, "share": 0.5, "neighbours": "4 O at 1.84 to 1.87 Å", "Bader_charge_e": 1.91, "shift_from_the_mean_eV": 0.04}, {"share": 0.5, "neighbours": "6 O at 1.94 to 2.08 Å", "Bader_charge_e": 2.0, "shift_from_the_mean_eV": -0.04}]}], "structure_in_r²SCAN": {"shape": "One Zr lies on a 6-fold site of Ga, with 7 O at 2.04 to 2.21 Å. One O lies 0.97 Å from a 3-fold site of O, with 1 O at 1.53 Å, 1 Ga at 2.05 Å and 1 Zr at 2.12 Å. Those two atoms are 2.12 Å apart. The site of Ga that holds Zr is of kind 2 of 2, which has 6 O at 1.94 to 2.07 Å in the perfect crystal. The site of O that holds O and O is of kind 3 of 3, which has 3 Ga at 1.84 to 1.94 Å in the perfect crystal.", "largest_force_eV_per_Å": 0.03, "triplet_above_the_closed_shell_at_this_structure_and_k_point_eV": 3.67, "nearest_and_most_shifted_atoms": {"columns": "atom, x, y and z (Å from the defect's middle), Bader charge (e), and initial-state shift (eV; Ga 2p, O 1s and Zr 3d) from its own site in the perfect crystal, or for one of the defect's own atoms from its reference", "rows": ["O1 0.528 0.514 -0.765 -0.66 +2.28", "Zr2 -0.528 -0.514 0.765 +2.66 -0.01", "O3 -0.703 1.314 -0.331 -0.79 +2.68", "O4 -0.182 -2.168 -0.369 -1.30 +0.59", "O5 -2.560 -0.516 0.498 -1.31 +0.49", "Ga6 -0.689 1.025 -2.340 +1.96 +0.75", "O7 1.453 -0.526 1.569 -1.33 +0.34", "O8 -0.689 -2.045 2.267 -1.33 +0.40", "O9 -0.686 1.063 2.300 -1.33 +0.41", "O10 2.378 -0.534 -1.563 -1.26 +0.28", "Ga11 2.793 -0.504 0.233 +1.92 +0.36", "O12 2.236 2.542 -1.566 -1.29 +0.25", "O13 0.740 1.025 -3.482 -1.30 +0.40", "O14 -1.640 -0.529 -2.329 -1.29 +0.59", "Ga15 2.619 1.021 -2.720 +2.00 +0.31", "Ga16 -0.596 2.731 0.996 +2.00 +0.52", "O17 -0.702 4.123 2.311 -1.30 +0.48"]}, "references": {"Zr_Ga(+1)": "One Zr lies on a 6-fold site of Ga, with 6 O at 2.02 to 2.18 Å. The site of Ga that holds Zr is of kind 2 of 2, which has 6 O at 1.94 to 2.07 Å in the perfect crystal."}, "primitive_cell_Å": ["0.0000 3.0398 0.0000", "-1.3888 0.0000 5.6410", "6.1283 -1.5199 0.0022"], "supercell_matrix": [[-2, -2, -1], [-4, 1, 0], [1, -1, -2]], "nearest_image_Å": 12.6}, "run_times": ["r²SCAN relaxation in VASP, with core levels and a triplet's single point, 2 runs (170 to 171 atoms): 1,705 to 1,928 s each on 16 vCPUs (AMD EPYC, Intel Xeon).", "r²SCAN relaxation of the perfect cell in VASP, with core levels (170 atoms): 1,010 s on 16 vCPUs (AMD EPYC).", "r²SCAN single point in VASP, and its Bader charges in critic2, 3 runs (170 to 171 atoms): 614 to 798 s each on 16 vCPUs (AMD EPYC).", "r²SCAN single points without a core hole and with each, in VASP, from a semilocal warm-up, 4 runs (170 to 171 atoms): 1,237 to 2,180 s each on 16 vCPUs (AMD EPYC).", "HSE06 single point without a core hole, in VASP, from a semilocal warm-up, 3 runs (170 to 171 atoms): 2,408 to 3,447 s each on 16 vCPUs (AMD EPYC).", "HSE06 single point with a core hole, in VASP, from a semilocal warm-up, 9 runs (170 to 171 atoms): 2,048 to 3,933 s each on 16 vCPUs (AMD EPYC, Intel Xeon).", "PBEsol single points without a core hole and with each, in VASP, from a semilocal warm-up, 4 runs (170 to 171 atoms): 679 to 1,175 s each on 16 vCPUs (AMD EPYC, Intel Xeon).", "PBEsol single point without a core hole, in VASP, from a semilocal warm-up (170 atoms): 371 s on 16 vCPUs (AMD EPYC)."]}